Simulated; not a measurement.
{"formula": "Mg3AuZn2", "space_group": "P4/mmm", "property": "plasma frequency and Fermi velocity", "method": {"name": "r²SCAN", "program": "The DFT code and BoltzTraP2 26.3.1", "known_error": "In our tests on 28 metals, its plasma frequencies missed the measured ones by 13% in the median and were mostly too high, most of all in the magnets Fe and FeSn, at 1.7 and 2.6 times the measured."}, "notes": ["BoltzTraP2 interpolated the bands from 1200 irreducible k-points. The sums over the Fermi surface are at 300 K, without spin–orbit coupling. The plasma frequency is Drude's, unscreened. All electrons are taken to have one mean free path λ, which isn't calculated. Correlations that make electrons heavier are left out."], "values": {"plasma_frequency_eV": 7.85, "rms_fermi_velocity_1e5_m_per_s": 12.1, "resistivity_times_mean_free_path_1e-16_ohm_m2": 10.1, "lowest_plasma_frequency_eV": 7.42, "highest_plasma_frequency_eV": 8.06, "resistivity_times_mean_free_path_along_best_axis_1e-16_ohm_m2": 9.63, "resistivity_times_mean_free_path_along_worst_axis_1e-16_ohm_m2": 11.2}, "structure": {"cell": {"a": 3.341, "c": 9.355}, "sites": [["Mg", "1a", 0, 0, 0], ["Mg", "2g", 0, 0, 0.3364], ["Au", "1d", 0.5, 0.5, 0.5], ["Zn", "2h", 0.5, 0.5, 0.167]], "relaxed_in": "r²SCAN", "starting_structure": "a calculated one from the Alexandria database"}, "ground_state": {"method": "r²SCAN", "program": "dft", "energy_above_hull_meV_per_atom": 81, "magnetic_order": "none"}, "notes_on_the_results": {"notes": ["The plasma frequency is 8.06 eV in the ab plane and 7.42 along c, with a root mean square of 7.85. On their own k-mesh, these sums have 0.28 states per eV and atom at the Fermi level.", "The resistivity times λ is 9.63 × 10⁻¹⁶ Ω m² in the ab plane and 11.2 along c, with a harmonic mean of 10.1."]}, "run_times": {"this_property": ["r²SCAN single point with band energies, 5 runs (6 atoms, 432 k-points): from 12 s (bands at 84 k-points) to 22 s (bands at 320 k-points) on 4 vCPUs (AMD EPYC), summing to 83 s.", "r²SCAN single point with band energies, 2 runs (6 atoms, 432 k-points): 10 s (bands at 480 k-points) and 10 s (bands at 1,200 k-points) on 16 vCPUs (AMD EPYC).", "BoltzTraP2, band interpolation and Boltzmann transport, 4 runs (6 atoms): from 10 s (5 bands, 84 irreducible k-points) to 20 s (6 bands, 1,200 irreducible k-points) on 4 vCPUs (Intel Xeon), summing to 55 s.", "Together these used 15 vCPU-minutes."]}}